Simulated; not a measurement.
{"step": "Al(C2H5)3* → Al(C2H5)2* + C2H5*", "covered_by": "C2H5*, 3 in the cell, or 3.2 a nm²", "face": "NiAl(110)", "about": "Part of a network of reactions for the thermal atomic layer deposition of NiAl on itself. The slab was cut from the crystal at rev-vdW-DF2's lattice (a = 2.881 Å), and is 6.2 Å thick, with its lowest 50% of atoms held and Al and Ni outermost. In rev-vdW-DF2 it had the lowest surface energy of 8 endings of 5 low-index faces that aren't polar, each in its smallest cell, at chemical potentials midway between those of the film's equilibria with its two neighbouring solids. In rev-vdW-DF2's tests of this slab with Cl, CO and an adatom, a finer k-mesh than the energies' moved an energy of adsorption by up to 0.02 eV (1.2%), a wider cell (where the site was the same) by 0.01 eV (1.1%), and more held layers by 0.04 eV (2.9%), where the percentages are of those energies' mean size.", "method": "Plane-wave PAW DFT in our DFT code. rev-vdW-DF2 made the structures and vibrations, from starts that learned potentials proposed, and r²SCAN+rVV10, optB88-vdW and RPBE are single points on those structures. optB88-vdW is close kin to rev-vdW-DF2, so their agreement shows little. RPBE has no dispersion, so it binds large fragments too weakly, to the slab and to each other. A star marks what is adsorbed. Energies are electronic, with no zero-point energy unless they say so. PET-MAD ran with D3 dispersion. The slab is Al32Ni32, with its lowest 32 atoms held, in a cell of 0.94 nm² by 25 Å, with a dipole correction. Its k-mesh is 2×2 shifted for structures and 3×3 for energies, which are extrapolated from a Gaussian smearing of 0.2 eV. Each energy had a search for lower electronic states. rev-vdW-DF2's also tested for a magnet, and the other methods have spin only where it found one. In a bond or a structure the slab's atoms are marked (s) and the layer's (l), and z is from the slab's highest atom under the layer alone. Atoms count as bonded within 1.22 times the sum of their covalent radii plus 0.1 Å, and hollows of different stacking aren't told apart. Wavenumbers are with the slab held still, so by the reduced mass the stretch of a bond to one of its atoms is too low, by up to about half where that atom is much the lighter. The layer is held still too, so the stretch of a heavy atom's bond to one of its light atoms can be several times too low. The layer's copies are spectators, and whatever the equation names is added to them. Every structure has that same count, which stay whole on the slab but are arranged anew, and its energy is taken against the layer alone, as its own search arranged it, which needn't be the lowest way. What is added can squeeze the spectators into the rest of a small cell, which can cost more than on a wide face at this coverage. Only a metal atom that is added, bare or in a complex, may bond to spectators, and not if one of its ligands is their like. Any other bond to one counts as another species, and so as another step. Whether such a layer would form, or last at a process's temperature, isn't tested here. Each reactant and product is at its lowest found, in a cell of its own with the whole layer. But Al(C2H5)3* was sought by landing the free molecule, so a lower form may lie behind a barrier. A path may pass through such a form, and the values still count from the given one.", "the_layer_alone_in_rev-vdW-DF2": {"copies_by_their_bonds": {"C to 1 Al": 2, "C to 1 Al and 1 Ni": 1}}, "search": "The learned potential PET-MAD began 18 scans and 40 guesses with the bonds half made, tried tops in 64 further arrangements of the spectators, and refined the lowest. DFT tried 3 of its lowest paths, and a lower one may exist. Moves between sites, of the spectators too, are taken to be faster than the step.", "known_errors": ["Against 15 barriers of small molecules on Ru, Rh, Ir and NiAl, derived from measurements (three are those of functionals that match molecular beams, one of them RPBE), the mean absolute error was 0.41 eV (46% of the mean size) in rev-vdW-DF2, 0.50 (55%) in r²SCAN+rVV10, 0.35 (39%) in optB88-vdW and 0.16 (18%) in RPBE. On average rev-vdW-DF2 put the 7 from the gas 0.56 eV (77%) too low, the 5 splittings on the surface 0.29 eV (31%) too low and the 3 recombinations 0.28 eV (22%) too high. In rev-vdW-DF2, 29 differences between them of over 0.2 eV (0.87 on average) were 58% off, and 86% had the right sign. So rev-vdW-DF2 missed our pass mark (0.2 eV and 25%, with differences under 50% off and 85% right in sign). RPBE met it. Trends between faces are barely tested. No measured case had a halogen, a precursor or a large ligand, or was on Mo or a silicide.", "In all 26 whole reactions that were checked against tabulated enthalpies (of metal halides, carbonyls and RuO₄), all four methods put the way from the gaseous precursor to the film too far uphill, by a mean 1.6 to 1.9 eV a molecule (47% to 57% of the mean size). Their spread doesn't show this error, and how it's shared among the steps is unknown.", "That check is of clean faces. Among spectators only two values were checked, water's binding among O on Ru and CO's barrier to burning among O on Rh (with 0.44 of a layer, against the measured 0.5), and the mean absolute error was 0.18 eV (20% of the mean size) in rev-vdW-DF2, 0.33 (37%) in r²SCAN+rVV10, 0.18 (21%) in optB88-vdW and 0.27 (30%) in RPBE. These are too few for a pass.", "A lower arrangement may exist. A fragment that is no step's reactant has seldom had such a start.", "Of 161 random states and tops on covered faces, a search twice as long from another seed found one lower by over 0.1 eV for 29 (18%), by 1.12 eV at most, and only a higher one for 25. It found one for 1 of the 2 that had none.", "In 14 random cases with no spin in the narrower cells, VASP's r²SCAN+rVV10 gave the saddles' heights over their two ends within 0.008 eV of this program's on average (1.0% of their mean size), and 0.04 eV at worst."], "outcome": "The top is a saddle that was converged on DFT's forces, with a negative curvature along its mode. DFT relaxations from its two sides gave the structures before and after it. Those could stop at 0.05 eV/Å, so either may be a shelf and no true minimum.", "top_above_the_reactants_eV": {"covered": {"rev-vdW-DF2": 0.15, "r²SCAN+rVV10": 0.23, "optB88-vdW": 0.15, "RPBE": 0.17, "range": "0.08 eV, 46% of their mean size (0.08 eV without RPBE)"}, "clean": {"r²SCAN+rVV10": 0.19, "optB88-vdW": 0.27, "RPBE": 0.26}}, "top_above_the_free_molecule_eV": {"covered": {"rev-vdW-DF2": -0.85, "r²SCAN+rVV10": -1.14, "optB88-vdW": -0.88, "RPBE": 1.42, "range": "2.56 eV, 239% of their mean size (0.29 eV without RPBE)", "signs": "differ, but only by RPBE's"}, "clean": {"r²SCAN+rVV10": -1.18, "RPBE": 0.42}}, "rise_of_the_top_from_the_clean_face_eV": {"r²SCAN+rVV10": 0.04, "optB88-vdW": 0.1, "RPBE": 0.99, "signs": "agree"}, "rates": {"about": "By transition-state theory, at kT/h over the highest in free energy of the top and the two sides, with no tunnelling, diffusion or count of equivalent paths. Where two fragments meet, a constant is per site, and is to be multiplied by both coverages. The adsorbate's atoms vibrate harmonically on a rigid slab, with imaginary modes and those under 50 cm⁻¹ raised to that, which understates the entropy of what is loosely bound. They leave out the layer's own vibrations and the entropy of its arrangements. The products apart have no energy here, so no rise to them is counted.", "°C": [200, 300, 400], "forward": {"rev-vdW-DF2_zero_point_change_to_the_top_eV": -0.01, "rev-vdW-DF2_prefactor_over_the_top_at_300_°C_per_s": "2.6e+12", "log10_rate_constant_per_s": {"rev-vdW-DF2": [10.9, 11.2, 11.4], "r²SCAN+rVV10": [10.0, 10.5, 10.8], "optB88-vdW": [10.9, 11.2, 11.4], "RPBE": [10.7, 11.0, 11.2], "range": [0.9, 0.7, 0.6], "range_without_RPBE": [0.9, 0.7, 0.6]}}, "from_the_gas": {"about": "Of an ideal gas that is trapped at every collision, and then either leaves or takes this step, on 15 sites a nm². It assumes a free way to where the path begins, which may be a ready hole in the layer, so the real chance may be orders of magnitude lower.", "collisions_per_site_and_s_at_10_Pa": [7600.0, 6900.0, 6300.0], "log10_chance_per_collision_if_the_way_in_is_free": {"rev-vdW-DF2": [0.0, -0.3, -1.1], "r²SCAN+rVV10": [0.0, 0.0, 0.0], "optB88-vdW": [0.0, -0.2, -0.9], "RPBE": [-22.8, -20.0, -18.0], "range": [22.8, 20.0, 18.0], "range_without_RPBE": [0.0, 0.3, 1.1]}}}, "in_rev-vdW-DF2": {"apart": {"Al(C2H5)3*": "Al to 2 Al and 2 Ni; C to 1 Al"}, "along_the_path": {"before": {"eV_against_the_top_on_the_structures_mesh": -0.08, "parting_Al1–C16_Å": 2.35, "bonded": "Al to 2 Al and 2 Ni; C to 1 Ni"}, "top": {"eV_against_the_top_on_the_structures_mesh": 0.0, "parting_Al1–C16_Å": 2.95, "bonded": "Al to 2 Al and 2 Ni; C to 1 Ni"}, "after": {"eV_against_the_top_on_the_structures_mesh": -0.09, "parting_Al1–C16_Å": 3.46, "bonded": "Al to 2 Al and 2 Ni; C to 1 Al and 1 Ni"}}, "at_the_top": {"bonds_to_the_slab_Å": {"Al1–Ni(s)": [2.43, 2.68], "Al1–Al(s)": [2.94, 3.01], "C16–Ni(s)": [2.1]}, "own_bonds_Å": {"Al1–C2": 2.02, "C2–C5": 1.54, "Al1–C9": 2.02, "C9–C12": 1.53, "C16–C19": 1.54}, "bader_charge_e": 0.13, "bader_charges_e": {"Al1": 1.93, "C2": -0.64, "C5": 0.03, "C9": -0.63, "C12": 0.03, "C16": -0.31, "C19": -0.0}, "work_function_eV": {"the_layer_alone": 4.41, "with_it": 4.14}, "wavenumbers_cm-1": "47 60 68 82 105 112 124 131 156 166 190 206 212 228 239 260 292 320 361 504 517 562 578 624 878 892 899 927 932 942 958 975 983 1138 1153 1161 1200 1210 1218 1352 1358 1360 1378 1385 1390 1418 1433 1435 1442 1445 1450 2715 2882 2896 2908 2909 2912 2918 2933 2939 2954 2959 2971 2977 2986 3055", "to_the_nearest_spectators_Å": ["H18–H(l) 2.02", "H4–H(l) 2.06", "Al1–H(l) 3.00"], "structure_Å": "Al1 0.00 0.00 1.78; C2 -1.52 0.68 2.91; H3 -1.41 1.78 3.00; H4 -2.49 0.56 2.40; C5 -1.61 0.07 4.32; H6 -1.75 -1.02 4.30; H7 -0.70 0.27 4.91; H8 -2.46 0.49 4.90; C9 1.48 -0.67 2.97; H10 2.11 -1.42 2.46; H11 1.00 -1.20 3.82; C12 2.37 0.45 3.52; H13 2.87 1.00 2.70; H14 1.80 1.20 4.09; H15 3.17 0.07 4.18; C16 -1.42 -2.58 1.60; H17 -1.79 -1.74 2.21; H18 -2.34 -3.21 1.52; C19 -0.41 -3.39 2.42; H20 -0.19 -4.38 1.97; H21 0.56 -2.89 2.53; H22 -0.80 -3.61 3.43; Al(s) 1.57 -1.49 -0.31; Al(s) -1.84 0.89 -0.34; Ni(s) -0.97 -1.56 -0.18; Ni(s) 0.65 0.83 -0.41; H(l) -2.41 -5.04 2.37; H(l) -3.76 -0.92 1.71; H(l) 0.49 2.76 2.85"}}, "notes": ["In RPBE the reactant lies above the free molecule at this structure, so barriers and rates from that state mean little there."], "doubts": ["The barrier to getting through the layer from the gas has no estimate here, and may be what limits this step.", "Some of these results are doubtful; see the notes after them."], "notes_on_the_results": {"doubts": ["On a rigid slab the saddle has no imaginary mode, so its lowest one is left out of the rates."]}, "run_times": ["a search for a fragment's layers with the learned potential PET-MAD (148 atoms): 3,799 s on 16 vCPUs (AMD EPYC).", "anneals by molecular dynamics, and relaxations with a learned potential, and not DFT (85 atoms): 111 s on one shared H100.", "relaxations with a learned potential, and not DFT (85 atoms): 1 s on one shared H100.", "rev-vdW-DF2 relaxation of a slab in our DFT code, 5 runs (85 atoms): 68 to 140 s each on 16 vCPUs (AMD EPYC).", "rev-vdW-DF2 single point on a slab in our DFT code, with a search for lower electronic states, 3 runs (85 to 107 atoms): 88 to 582 s each on 16 vCPUs (AMD EPYC, Intel Xeon).", "a search for a fragment's poses with the learned potential PET-MAD (86 atoms): 946 s on 16 vCPUs (AMD EPYC).", "a search for a step's saddles with the learned potential PET-MAD, 2 runs (86 to 107 atoms): 812 to 1,273 s each on 16 vCPUs (AMD EPYC).", "a search for a fragment's poses among spectators with the learned potential PET-MAD (107 atoms): 856 s on 16 vCPUs (Intel Xeon).", "rev-vdW-DF2 search for a saddle and its ends in our DFT code, with the learned potential PET-MAD choosing the steps (107 atoms): 548 s on 16 vCPUs (AMD EPYC).", "r²SCAN+rVV10 single point on a slab in our DFT code, with a search for lower electronic states, 2 runs (85 to 107 atoms): 93 to 372 s each on 16 vCPUs (AMD EPYC, Intel Xeon).", "optB88-vdW single point on a slab in our DFT code, with a search for lower electronic states, 2 runs (85 to 107 atoms): 30 to 53 s each on 16 vCPUs (AMD EPYC, Intel Xeon).", "RPBE single point on a slab in our DFT code, with a search for lower electronic states, 2 runs (85 to 107 atoms): 23 to 37 s each on 16 vCPUs (AMD EPYC).", "rev-vdW-DF2 force constants of an adsorbate by finite differences in our DFT code, 4 runs (107 atoms): 408 to 933 s each on 16 vCPUs (AMD EPYC, Intel Xeon)."]}